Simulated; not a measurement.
{"formula": "Ru2GaSb", "space_group": "Fm-3m", "property": "relaxed structure and formation energy", "method": {"name": "r²SCAN", "program": "dft", "known_error": "On compounds other than oxides and halides in our tests, it missed measured formation enthalpies by 0.06 eV per atom and volumes by 1.6% on average. Its competing phases and elements may have used any of our builds. Put on one zero, their energies agreed within 0.13 meV per atom in nine of ten, but about one magnetic run in fifty ended in another state."}, "notes": ["A learned potential took the relaxation's first steps, and DFT finished it. No distortion of lower symmetry was looked for, except any that an order of spins or orbitals brings, so the crystal may be unstable against one.", "The values with spin–orbit coupling rest on a further run, with no atom moved. All the others leave it out.", "The hull is built from a list of measured and predicted phases of these elements, in the same method. Most of those were relaxed by a learned potential and then loosely by DFT, which in a few left the potential's cell as it was.", "In our tests the cohesive energies of 22 transition metals missed by 0.4 eV per atom on average, and a compound carries its elements' errors in proportion.", "The states at the Fermi level are averaged over about 0.1 eV.", "The formation energy is relative to hcp Ru, α-Ga and rhombohedral Sb.", "Our list of phases has no other structure of this formula, so none was compared."], "values": {"formation_energy_eV_per_atom": -0.174, "energy_above_hull_meV_per_atom": 97, "cohesive_energy_eV_per_atom": 4.67, "band_gap_eV": 0.0, "states_at_fermi_level_per_eV_per_atom": 0.14, "unenhanced_sommerfeld_coefficient_mJ_per_K2_per_mol_of_atoms": 0.33, "density_g_per_cm3": 10.84, "volume_Å3_per_atom": 15.08, "magnetic_order": "none", "formation_energy_with_spin_orbit_eV_per_atom": -0.169, "band_gap_with_spin_orbit_eV": 0.0, "states_at_fermi_level_with_spin_orbit_per_eV_per_atom": 0.14, "dimensions_of_bonding": 3, "is_polar": false, "nearest_neighbours_Å": {"Ru–Ga": 2.7, "Ru–Sb": 2.7}, "neighbours": {"Ru": "4 Ga at 2.70 Å, 4 Sb at 2.70 Å and 6 Ru at 3.11 Å", "Ga": "8 Ru at 2.70 Å and 6 Sb at 3.11 Å", "Sb": "8 Ru at 2.70 Å and 6 Ga at 3.11 Å"}, "lowest_mixture_of_other_formulas": [{"formula": "RuGa2", "space_group": "Fddd", "share_of_atoms": 0.375, "formation_energy_eV_per_atom": -0.439, "structure_is_from": "the Materials Project"}, {"formula": "RuSb2", "space_group": "Pnnm", "share_of_atoms": 0.375, "formation_energy_eV_per_atom": -0.286, "structure_is_from": "the Materials Project"}, {"formula": "Ru", "share_of_atoms": 0.25}], "energy_above_that_mixture_meV_per_atom": 97}, "structure": {"cell": {"a": 6.226}, "sites": [["Ru", "8c", 0.25, 0.25, 0.25], ["Ga", "4a", 0, 0, 0], ["Sb", "4b", 0.5, 0.5, 0.5]], "relaxed_in": "r²SCAN", "before_relaxation": {"source": "a calculated one from the Alexandria database", "space_group": "Fm-3m", "cell": {"a": 6.307}, "sites": [["Ru", "8c", 0.25, 0.25, 0.25], ["Ga", "4a", 0, 0, 0], ["Sb", "4b", 0.5, 0.5, 0.5]]}}, "notes_on_the_results": {"notes": ["No lower state came from starting with parallel spins.", "Its electrons could fill whole bands, but these overlap the next by at least 0.87 eV."]}, "run_times": {"relaxation_and_ground_state": ["The learned potential PET-MAD, first guess at the structure, which DFT may not use (4 atoms): 8 s on 4 vCPUs (AMD EPYC).", "r²SCAN single point, 4 runs (4 atoms): from 7 s (6×6×6 k-mesh, spin-polarised) to 10 s (8×8×8 k-mesh, spin-polarised, light settings) on 4 vCPUs (Intel Xeon), summing to 33 s.", "r²SCAN relaxation, 2 runs (4 atoms, 5 steps): 8 s (9×9×9 k-mesh) and 14 s (15×15×15 k-mesh) on 4 vCPUs (Intel Xeon).", "r²SCAN single point with band energies (4 atoms, 9×9×9 k-mesh, bands at 132 k-points): 11 s on 4 vCPUs (Intel Xeon).", "r²SCAN single point with density of states (4 atoms, 13×13×13 k-mesh): 14 s on 4 vCPUs (Intel Xeon).", "r²SCAN+SOC single point with density of states (4 atoms, 13×13×13 k-mesh): 10 s on 16 vCPUs (Intel Xeon).", "Together these used 8.5 vCPU-minutes."]}}